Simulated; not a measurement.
{"formula": "Ca2Au3ZnSn4", "space_group": "P-4m2", "property": "Bader charges", "method": {"name": "r²SCAN, with Bader's analysis of the density", "program": "our DFT code", "known_error": "In our tests on over 100 crystals, our DFT code's and VASP's mean charges of an element differed by 0.01 e in the median, and by about 0.3 e at most, in perchlorates, where our DFT code's match a calculation with all the electrons."}, "notes": ["Sites are numbered by element in the order of the structure's list, and are given only where an element's atoms differ by 0.05 e or more.", "A Bader charge is not an oxidation state: in a salt it's usually smaller, and in an alloy it also counts how the atoms share the space.", "Our own script averages the atoms' charges, and gives any maximum of the density on a bond between two like atoms of a non-metal or metalloid to those atoms.", "Electrons between the atoms, as in an electride, count as an atom's unless the density has a maximum there.", "The values leave out spin–orbit coupling.", "The remaining notes are on the crystal's structure and ground state.", "r²SCAN puts grey tin, the reference for Sn, about 0.1 eV per atom too far below white tin, the metal (against the real difference in Mehl et al., arXiv:2010.07168). So a metal's formation energy can be about 0.1 eV too high for each Sn atom, as our fit to measured intermetallics also finds, with a wide scatter. That changes its energy above the hull only where elemental Sn is a competing phase."], "structure": {"cell": {"a": 4.434, "c": 12.031}, "sites": [["Ca", "2g", 0, 0.5, 0.2417], ["Au", "1a", 0, 0, 0], ["Au", "2g", 0, 0.5, 0.647], ["Zn", "1b", 0.5, 0.5, 0], ["Sn", "1c", 0.5, 0.5, 0.5], ["Sn", "1d", 0, 0, 0.5], ["Sn", "2g", 0, 0.5, 0.8664]], "relaxed_in": "r²SCAN", "starting_structure": "a calculated one from the Alexandria database"}, "values": {"mean_charges_e": {"Ca": 1.46, "Au": -1.12, "Zn": 0.1, "Sn": 0.08}, "charges_of_unlike_sites_e": {"Au1": -0.96, "Au2": -1.21, "Sn1": 0.28, "Sn2": 0.28, "Sn3": -0.11}, "mean_basin_volumes_Å3": {"Ca": 15.6, "Au": 28.9, "Zn": 17.6, "Sn": 25.2}}, "ground_state": {"method": "r²SCAN", "program": "our DFT code", "energy_above_hull_meV_per_atom": 55, "magnetic_order": "none"}, "run_times": {"this_property": ["Our DFT code, r²SCAN single point with Bader charges (10 atoms, 384 k-points): 81 s on 4 vCPUs (Intel Xeon)."]}}